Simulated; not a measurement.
{"formula": "Ta2CTe2", "space_group": "P-3m1", "property": "plasma frequency and Fermi velocity", "method": {"name": "r²SCAN+rVV10", "program": "The DFT code and BoltzTraP2 26.3.1", "known_error": "In our tests on 28 metals, its plasma frequencies missed the measured ones by 13% in the median and were mostly too high, most of all in the magnets Fe and FeSn, at 1.7 and 2.6 times the measured."}, "notes": ["BoltzTraP2 interpolated the bands from 4716 irreducible k-points. The sums over the Fermi surface are at 300 K, without spin–orbit coupling. The plasma frequency is Drude's, unscreened. All electrons are taken to have one mean free path λ, which isn't calculated. Correlations that make electrons heavier are left out."], "values": {"plasma_frequency_eV": 2.63, "rms_fermi_velocity_1e5_m_per_s": 5.54, "resistivity_times_mean_free_path_1e-16_ohm_m2": 41.7, "lowest_plasma_frequency_eV": 1.01, "highest_plasma_frequency_eV": 3.14, "resistivity_times_mean_free_path_along_best_axis_1e-16_ohm_m2": 29.9, "resistivity_times_mean_free_path_along_worst_axis_1e-16_ohm_m2": 194}, "structure": {"cell": {"a": 3.419, "c": 9.741}, "sites": [["Ta", "2d", "1/3", "2/3", 0.1127], ["C", "1a", 0, 0, 0], ["Te", "2d", "1/3", "2/3", 0.6815]], "relaxed_in": "r²SCAN+rVV10", "starting_structure": "a calculated one from the Open Quantum Materials Database"}, "ground_state": {"method": "r²SCAN+rVV10", "program": "dft", "energy_above_hull_meV_per_atom": 0, "magnetic_order": "none"}, "notes_on_the_results": {"notes": ["The plasma frequency is 3.14 eV in the ab plane and 1.01 along c, with a root mean square of 2.63. On their own k-mesh, these sums have 0.17 states per eV and atom at the Fermi level.", "The resistivity times λ is 29.9 × 10⁻¹⁶ Ω m² in the ab plane and 194 along c, with a harmonic mean of 41.7."]}, "run_times": {"this_property": ["r²SCAN+rVV10 single point with band energies (5 atoms, 576 k-points, bands at 99 k-points): 13 s on 4 vCPUs (AMD EPYC).", "r²SCAN+rVV10 single point with band energies, 9 runs (5 atoms, 576 k-points): from 7 s (bands at 243 k-points) to 30 s (bands at 2,358 k-points) on 16 vCPUs (AMD EPYC), summing to 2.2 min.", "BoltzTraP2, band interpolation and Boltzmann transport, 4 runs (5 atoms, 5 bands): from 6 s (99 irreducible k-points) to 18 s (1,593 irreducible k-points) on 4 vCPUs (AMD EPYC), summing to 37 s.", "BoltzTraP2, band interpolation and Boltzmann transport (5 atoms, 5 bands, 4,716 irreducible k-points): 2.0 min on 32 vCPUs (AMD EPYC).", "Together these used 1.7 vCPU-hours."]}}